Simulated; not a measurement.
{"series": "Core levels after a step on α-cristobalite SiO₂(101) with 4.9 single silanols per nm²: first AlCl₃ monomer binds at O–H and loses Cl as HCl; and in this step HY replaces the grafted group's Cl with Y, releasing HCl", "what_changes": "the molecule HY", "about": "These values are gathered from the members' own records, and the series may have further members that aren't given here. A pair of members is compared in the methods that have both. The methods disagree on it if two put it in opposite orders, each by more than any stated margin, and it's otherwise too close to tell if one is within that margin. Signs are counted likewise. A percentage is null where the mean size is within the margin. Agreement between methods doesn't show that they're right.", "quantities": [{"quantity": "Al 2p3/2 binding energy from the clean face's vacuum level, in eV", "methods_and_checks": ["Plane-wave PAW DFT in VASP 6.6.1, as the difference of total energies with and without a core hole, corrected on a surface for the hole's periodic images. Each functional takes the same structure, which r²SCAN+rVV10 in our DFT code relaxed, mostly from a learned potential's proposal. Each element's binding energies are tied to one measured line, so the functionals' agreement on their size shows little, and it's their changes between members that test them. The runs have a frozen core, and on our test molecules r²SCAN's 2p shifts of Al, Si, P and S were on average 6 to 7% larger than all-electron PySCF's, by up to 0.6 eV, and some metals' were off by as large a share or more. A small shift whose initial- and final-state parts nearly cancel can be off by a larger one. A member with unlike atoms of an element gives the sort that its note names. Unless the quantity names an element, that atom can be of another element from one member to the next, as the one that binds comes first. Outside metals each face has its own zero, its vacuum level, so a change of binding energy between faces includes that of their potentials, and spectra wouldn't show it as it stands. Members can differ in their site and coverage, and their own records have the known errors."], "members": [{"member": "H₂O", "note": "2p3/2 of Al in AlClHO, bonded to O and Cl, and to 2 O of the surface; its sort is unchecked against measurements", "r²SCAN": 80.73, "HSE06": 80.71, "PBEsol": 80.51}, {"member": "NH₃", "note": "2p3/2 of Al in AlClH2N, bonded to N and Cl, and to 2 O of the surface; its sort is unchecked against measurements", "r²SCAN": 80.58, "HSE06": 80.55, "PBEsol": 80.38}], "agreement": {"margin": 0.1, "all methods": {"on_each_member's_sign": {"agree": 2, "disagree": 0}, "on_each_pair's_order": {"agree": 1, "disagree": 0}}, "HSE06 against r²SCAN": {"on_each_member's_sign": {"agree": 2, "disagree": 0}, "on_each_pair's_order": {"agree": 1, "disagree": 0}, "mean_difference": -0.025, "mean_absolute_difference_as_percent_of_the_mean_size": 0.0, "mean_absolute_difference_in_changes_between_members_as_percent_of_their_mean_size": 6.7}, "PBEsol against r²SCAN": {"on_each_member's_sign": {"agree": 2, "disagree": 0}, "on_each_pair's_order": {"agree": 1, "disagree": 0}, "mean_difference": -0.21, "mean_absolute_difference_as_percent_of_the_mean_size": 0.3, "mean_absolute_difference_in_changes_between_members_as_percent_of_their_mean_size": 13.3}}}, {"quantity": "Cl 2p3/2 binding energy from the clean face's vacuum level, in eV", "methods_and_checks": ["Plane-wave PAW DFT in VASP 6.6.1, as the difference of total energies with and without a core hole, corrected on a surface for the hole's periodic images. Each functional takes the same structure, which r²SCAN+rVV10 in our DFT code relaxed, mostly from a learned potential's proposal. Each element's binding energies are tied to one measured line, so the functionals' agreement on their size shows little, and it's their changes between members that test them. The runs have a frozen core, and on our test molecules r²SCAN's 2p shifts of Al, Si, P and S were on average 6 to 7% larger than all-electron PySCF's, by up to 0.6 eV, and some metals' were off by as large a share or more. A small shift whose initial- and final-state parts nearly cancel can be off by a larger one. A member with unlike atoms of an element gives the sort that its note names. Unless the quantity names an element, that atom can be of another element from one member to the next, as the one that binds comes first. Outside metals each face has its own zero, its vacuum level, so a change of binding energy between faces includes that of their potentials, and spectra wouldn't show it as it stands. Members can differ in their site and coverage, and their own records have the known errors."], "members": [{"member": "H₂O", "note": "2p3/2 of Cl in AlClHO, bonded to Al; its sort is unchecked against measurements", "r²SCAN": 205.14, "HSE06": 205.14, "PBEsol": 205.15}, {"member": "NH₃", "note": "2p3/2 of Cl in AlClH2N, bonded to Al; its sort is unchecked against measurements", "r²SCAN": 205.06, "HSE06": 205.06, "PBEsol": 205.08}], "agreement": {"margin": 0.1, "all methods": {"on_each_member's_sign": {"agree": 2, "disagree": 0}, "on_each_pair's_order": {"agree": 0, "disagree": 0, "too_close_to_tell": 1}}, "HSE06 against r²SCAN": {"on_each_member's_sign": {"agree": 2, "disagree": 0}, "on_each_pair's_order": {"agree": 0, "disagree": 0, "too_close_to_tell": 1}, "mean_difference": 0.0, "mean_absolute_difference_as_percent_of_the_mean_size": 0.0, "mean_absolute_difference_in_changes_between_members_as_percent_of_their_mean_size": null}, "PBEsol against r²SCAN": {"on_each_member's_sign": {"agree": 2, "disagree": 0}, "on_each_pair's_order": {"agree": 0, "disagree": 0, "too_close_to_tell": 1}, "mean_difference": 0.015, "mean_absolute_difference_as_percent_of_the_mean_size": 0.0, "mean_absolute_difference_in_changes_between_members_as_percent_of_their_mean_size": null}}}, {"quantity": "shift from the substrate's own line, of a surface atom that the species has changed, in eV", "methods_and_checks": ["Plane-wave PAW DFT in VASP 6.6.1, as the difference of total energies with and without a core hole, corrected on a surface for the hole's periodic images. Each functional takes the same structure, which r²SCAN+rVV10 in our DFT code relaxed, mostly from a learned potential's proposal. Each element's binding energies are tied to one measured line, so the functionals' agreement on their size shows little, and it's their changes between members that test them. The runs have a frozen core, and on our test molecules r²SCAN's 2p shifts of Al, Si, P and S were on average 6 to 7% larger than all-electron PySCF's, by up to 0.6 eV, and some metals' were off by as large a share or more. A small shift whose initial- and final-state parts nearly cancel can be off by a larger one. A member with unlike atoms of an element gives the sort that its note names. Unless the quantity names an element, that atom can be of another element from one member to the next, as the one that binds comes first. Outside metals each face has its own zero, its vacuum level, so a change of binding energy between faces includes that of their potentials, and spectra wouldn't show it as it stands. Members can differ in their site and coverage, and their own records have the known errors."], "members": [{"member": "H₂O", "note": "1s of surface O bonded to Si, and to Al of the species; its sort is unchecked against measurements", "r²SCAN": -0.88, "HSE06": -0.9, "PBEsol": -0.84}, {"member": "NH₃", "note": "1s of surface O bonded to Si, and to Al of the species; its sort is unchecked against measurements", "r²SCAN": -0.93, "HSE06": -0.95, "PBEsol": -0.88}], "agreement": {"margin": 0.1, "all methods": {"on_each_member's_sign": {"agree": 2, "disagree": 0}, "on_each_pair's_order": {"agree": 0, "disagree": 0, "too_close_to_tell": 1}}, "HSE06 against r²SCAN": {"on_each_member's_sign": {"agree": 2, "disagree": 0}, "on_each_pair's_order": {"agree": 0, "disagree": 0, "too_close_to_tell": 1}, "mean_difference": -0.02, "mean_absolute_difference_as_percent_of_the_mean_size": 2.2, "mean_absolute_difference_in_changes_between_members_as_percent_of_their_mean_size": null}, "PBEsol against r²SCAN": {"on_each_member's_sign": {"agree": 2, "disagree": 0}, "on_each_pair's_order": {"agree": 0, "disagree": 0, "too_close_to_tell": 1}, "mean_difference": 0.045, "mean_absolute_difference_as_percent_of_the_mean_size": 5.0, "mean_absolute_difference_in_changes_between_members_as_percent_of_their_mean_size": null}}}]}